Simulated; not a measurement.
{"formula": "ZrFe3", "space_group": "R-3m", "property": "relaxed structure and formation energy", "method": {"name": "r²SCAN", "program": "dft", "known_error": "On magnetic metals in our tests, it missed measured formation enthalpies by 0.08 eV per atom and volumes by 2% on average. Its competing phases and elements may have used any of our builds. Put on one zero, their energies agreed within 0.13 meV per atom in nine of ten, but about one magnetic run in fifty ended in another state."}, "notes": ["A learned potential took the relaxation's first steps, and DFT finished it. No distortion of lower symmetry was looked for, except any that an order of spins or orbitals brings, so the crystal may be unstable against one.", "The hull is built from a list of measured and predicted phases of these elements, in the same method. Most of those were relaxed by a learned potential and then loosely by DFT, which in a few left the potential's cell as it was.", "In our tests the cohesive energies of 22 transition metals missed by 0.4 eV per atom on average, and a compound carries its elements' errors in proportion.", "The states at the Fermi level are averaged over about 0.1 eV.", "A label such as Zr1 counts that element's sites, in the structure's order.", "The formation energy is relative to ω-Zr (lower in r²SCAN than its usual form) and ferromagnetic bcc Fe.", "r²SCAN puts the magnetic metals Cr, Fe and Co too low in energy beside many of their compounds, so one that has been made can seem unstable, most of all where that element is among its competing phases. In our tests, the formation energies of CoSb, Co₂P, Zr₂Co, HfCo₂, FeGe, FeSi and Cr₃Si lay about 0.1 to 0.2 eV per atom above measured ones, but those of Pt's alloys with Cr or Fe (CrPt₃, FePt, FePt₃ and Fe₃Pt) lay about as far below.", "r²SCAN can give a metal moments that are too large, or that the real one lacks, and can choose the wrong order."], "values": {"formation_energy_eV_per_atom": -0.135, "energy_above_hull_meV_per_atom": 21, "cohesive_energy_eV_per_atom": 5.06, "band_gap_eV": 0.0, "states_at_fermi_level_per_eV_per_atom": 0.41, "unenhanced_sommerfeld_coefficient_mJ_per_K2_per_mol_of_atoms": 0.97, "density_g_per_cm3": 7.53, "volume_Å3_per_atom": 14.27, "magnetic_order": "ferrimagnetic", "kind_of_order_is_decided_in_this_method": true, "net_moment_μB_per_formula_unit": 6.0, "dimensions_of_bonding": 3, "is_polar": false, "nearest_neighbours_Å": {"Fe–Fe": 2.45, "Zr–Fe": 2.86}, "neighbours": {"Zr1": "18 Fe (6 at 2.87 and 12 at 3.19 Å) and 2 Zr at 3.40 Å", "Zr2": "12 Fe (6 at 2.86, 3 at 2.93 and 3 at 2.97 Å) and 4 Zr (3 at 3.11 and 1 at 3.40 Å)", "Fe1": "6 Fe at 2.47 Å and 6 Zr at 2.93 Å [icosahedron]", "Fe2": "9 Fe (3 at 2.45, 3 at 2.47 and 3 at 2.87 Å) and 3 Zr at 2.87 Å", "Fe3": "7 Fe at 2.45 to 2.49 Å and 5 Zr (2 at 2.86, 1 at 2.97 and 2 at 3.19 Å) [icosahedron]"}, "lowest_mixture_of_other_formulas": [{"formula": "ZrFe2", "space_group": "Fd-3m", "share_of_atoms": 0.5, "formation_energy_eV_per_atom": -0.199, "structure_is_from": "the Materials Project"}, {"formula": "ZrFe5", "space_group": "F-43m", "share_of_atoms": 0.5, "formation_energy_eV_per_atom": -0.113, "structure_is_by_analogy": true}], "energy_above_that_mixture_meV_per_atom": 21}, "structure": {"cell": {"a": 4.97, "c": 24.014}, "sites": [["Zr", "3a", 0, 0, 0], ["Zr", "6c", 0, 0, 0.1418], ["Fe", "3b", 0, 0, 0.5], ["Fe", "6c", 0, 0, 0.3329], ["Fe", "18h", 0.166, 0.834, 0.2502]], "relaxed_in": "r²SCAN", "before_relaxation": {"source": "a calculated one from the Alexandria database", "space_group": "R-3m", "cell": {"a": 4.925, "c": 23.955}, "sites": [["Zr", "3a", 0, 0, 0], ["Zr", "6c", 0, 0, 0.1415], ["Fe", "3b", 0, 0, 0.5], ["Fe", "6c", 0, 0, 0.333], ["Fe", "18h", 0.1656, 0.8344, 0.2498]]}}, "notes_on_the_results": {"notes": ["Another structure of this formula, one from Alexandria in space group P6_3/mmc, lies 2 meV per atom above the crystal, which counts as a tie, and has nearly the same volume."]}, "run_times": {"relaxation_and_ground_state": ["The learned potential PET-OMat, first guess at the structure, which DFT may not use (12 atoms): 9 s on 4 vCPUs (Intel Xeon).", "r²SCAN single point, 3 runs (12 atoms, spin-polarised): from 21 s (64 k-points) to 49 s (196 k-points, light settings) on 4 vCPUs (AMD EPYC), summing to 1.8 min.", "r²SCAN single point (24 atoms, 98 k-points, spin-polarised, light settings): 26 s on 16 vCPUs (AMD EPYC).", "r²SCAN relaxation, 3 runs (spin-polarised): from 13 s (12 atoms, 256 k-points, 6 steps) to 32 s (24 atoms, 128 k-points, 5 steps) on 16 vCPUs (AMD EPYC), summing to 62 s.", "r²SCAN single point, 12 runs (12 atoms, light settings): from 10 s (196 k-points) to 48 s (196 k-points, spin-polarised) on 4 vCPUs (AMD EPYC), summing to 5.0 min.", "r²SCAN single point, 9 runs (spin-polarised): from 12 s (12 atoms, 500 k-points) to 47 s (24 atoms, 256 k-points) on 16 vCPUs (AMD EPYC), summing to 3.5 min.", "r²SCAN single point with band energies (12 atoms, 500 k-points, bands at 150 k-points, spin-polarised): 24 s on 16 vCPUs (AMD EPYC).", "Together these used 1.9 vCPU-hours."]}}